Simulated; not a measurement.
{"formula": "ErPt2Si2", "space_group": "I4/mmm", "property": "surface energy and work function", "of": {"face": "(1 0 1)", "terminations": ["Er, with Pt at 0.96 Å beneath it as cut", "Pt, with Si at 0.51 Å beneath it as cut"]}, "method": {"name": "r²SCAN on a slab", "program": "our DFT code", "known_error": "In our r²SCAN tests, work functions were 0.2 eV too low on average and up to 0.7 (37 faces of 16 crystals), and five elements' mean surface energies within 21% of measurement; compounds' are untested."}, "notes": ["The surface stress is rough: in our test on one face of a metal, it went from 0.8 to 1.9 N/m with the mesh and the thickness.", "The cut breaks 18.1 Er–Pt (3.21 Å), 18.1 Er–Si (3.15 Å), 9.1 Pt–Pt (2.94 Å) and 9.1 Pt–Si (2.45 Å) bonds per nm², for the two new faces together.", "The slab's two sides differ, so its energy and stress are their means, and any pair of numbers is in the order of the terminations.", "The slab is bare and stoichiometric. A learned potential (PET-OMat) chose its cut and starting positions, from which r²SCAN relaxed it, with its middle held. A reconstruction may have been missed, and no other thickness was tried.", "The values leave out spin–orbit coupling.", "The remaining notes are on the crystal's structure and ground state.", "Er is calculated as trivalent, with its 4f electrons held in the core, so their moment and levels are left out. Its PAW file is pslibrary's, regenerated with an added f projector that was set by agreement with VASP.", "The ground state's values with spin–orbit coupling are our DFT code's without it, plus the changes that VASP finds in r²SCAN, since our DFT code can't add it with our PAW files that hold 4f electrons in the core."], "caution": "The crystal's structure or ground state is in some doubt; see the notes after the results.", "values": {"mean_surface_energy_J_per_m2": 1.44, "work_function_eV": [2.68, 5.03], "mean_tensile_surface_stress_averaged_over_directions_N_per_m": 1.2, "outer_atoms_move_out_from_slab_middle_A": [{"Er": -0.36}, {"Pt": -0.35}]}, "structure": {"cell": {"a": 4.152, "c": 9.785}, "sites": [["Er", "2a", 0, 0, 0], ["Pt", "4d", 0, 0.5, 0.25], ["Si", "4e", 0, 0, 0.3823]], "relaxed_in": "r²SCAN", "starting_structure": "a calculated one from the Materials Project", "slab": {"atoms": 20, "thickness_A": 15.3, "surface_cell": {"a": 4.15, "b": 5.71, "gamma": 111.3}}}, "ground_state": {"method": "r²SCAN", "program": "our DFT code", "energy_above_hull_meV_per_atom": 67, "magnetic_order_without_4f_moments": "none"}, "notes_on_the_results": {"notes": ["Another cut of this face gives 1.39 J/m².", "The remaining notes are on the crystal's structure and ground state.", "The crystal lies 67 meV per atom above another structure of this formula, one from the Materials Project in space group P4/nmm."]}, "run_times": {"this_property": ["The learned potential PET-OMat, first guess at the structure, which DFT may not use (5 atoms): 14 s on 4 vCPUs (Intel Xeon).", "The learned potential PET-OMat, screening and relaxations of candidate slabs, 3 runs (at most 112 atoms): from 30 s (1 face) to 2.5 min (12 faces) on 16 vCPUs, summing to 3.8 min.", "Our DFT code, r²SCAN relaxation in a fixed cell (30 atoms, 45 k-points, cell with vacuum, 5 steps): 5 s on one H100 GPU.", "Our DFT code, r²SCAN relaxation in a fixed cell, 4 runs (cell with vacuum): from 25 s (15 atoms, 81 k-points, 4 steps) to 2.4 min (30 atoms, 45 k-points, 9 steps) on 16 vCPUs (Intel Xeon), summing to 5.2 min.", "Our DFT code, r²SCAN single point, 6 runs: from 24 s (5 atoms, 14×14×14 k-mesh) to 3.4 min (30 atoms, 98 k-points, cell with vacuum) on 4 vCPUs, summing to 8.8 min.", "Our DFT code, r²SCAN single point, 4 runs: from 25 s (10 atoms, 1,372 k-points) to 2.5 min (20 atoms, 196 k-points, cell with vacuum) on 16 vCPUs, summing to 4.5 min.", "Together these used 4.2 vCPU-hours and 5 s of an H100.", "These runs were for 5 cuts of its faces together."]}}